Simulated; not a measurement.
{"formula": "Ga7AlO12", "space_group": "P-1", "property": "surface energy and band edges", "of": {"face": "(0 0 1)", "termination": "O, with 2 Ga at 0.12 Å, O at 0.30 Å and O at 0.72 Å beneath it as cut"}, "method": {"name": "r²SCAN on a slab, with HSE06 for the band edges that are marked so", "program": "dft", "known_error": "In our tests on ten faces, ionisation energies were on average 0.4 eV off in HSE06 and 0.8 in r²SCAN, and up to 1.1 and 1.7 too low (MgO), and seven faces' affinities 0.3 and 0.4 eV off on average, and up to 0.9 and 1.2; the surface energy is untested."}, "notes": ["The cut parts groups that share a corner in the crystal, and leaves the bridging O on only one of them. Such a face may bond again in a way that wasn't found, and lie much lower.", "The band edges are the crystal's own, and leave out the face's states in the gap.", "The cut breaks 19.1 Ga–O (1.83 to 2.07 Å) bonds per nm², for the two new faces together.", "The slab is bare and stoichiometric. A learned potential (PET-OMat) chose its cut and starting positions, from which r²SCAN relaxed it, with its middle held. A reconstruction may have been missed.", "The remaining notes are on the crystal's structure and ground state.", "The gap in r²SCAN is typically 20 to 30% too narrow, by our tests."], "caution": "Some of these results are doubtful; see the notes after them.", "structure": {"cell": {"a": 7.48, "b": 7.593, "c": 8.363, "alpha": 72.73, "beta": 75.3, "gamma": 67.4}, "sites": [["Ga", "2i", 0.0273, 0.291, 0.2881], ["Ga", "2i", 0.0935, 0.0899, 0.7048], ["Ga", "2i", 0.1635, 0.6586, 0.0444], ["Ga", "2i", 0.2259, 0.4576, 0.4614], ["Ga", "2i", 0.2768, 0.0415, 0.0368], ["Ga", "2i", 0.3427, 0.8434, 0.4545], ["Ga", "2i", 0.4102, 0.4113, 0.7969], ["Al", "2i", 0.4709, 0.21, 0.2102], ["O", "2i", 0.0376, 0.3103, 0.5267], ["O", "2i", 0.0516, 0.276, 0.0557], ["O", "2i", 0.1235, 0.8831, 0.618], ["O", "2i", 0.1249, 0.8677, 0.1315], ["O", "2i", 0.197, 0.4721, 0.6954], ["O", "2i", 0.2207, 0.4358, 0.2195], ["O", "2i", 0.2924, 0.0622, 0.2753], ["O", "2i", 0.3099, 0.0189, 0.8047], ["O", "2i", 0.3752, 0.6338, 0.3697], ["O", "2i", 0.3802, 0.6229, 0.878], ["O", "2i", 0.4496, 0.2231, 0.4359], ["O", "2i", 0.4619, 0.1936, 0.9779]], "relaxed_in": "r²SCAN", "starting_structure": "an ordered model of a disordered alloy, made by putting other elements into a structure from the Materials Project or the Crystallography Open Database and relaxing it with the learned potential PET-OMat", "slab": {"atoms": 120, "thickness_A": 23.7, "surface_cell": {"a": 7.48, "b": 7.59, "gamma": 67.4}}}, "values": {"surface_energy_J_per_m2": 1.66, "ionisation_energy_eV": 7.46, "electron_affinity_eV": 4.23, "ionisation_energy_hse06_eV": 8.24, "electron_affinity_hse06_eV": 3.86, "gap_at_face_eV": 2.68, "filled_surface_states_above_valence_top_eV": 0.55, "tensile_surface_stress_averaged_over_directions_N_per_m": 0.5, "outer_atoms_move_out_from_slab_middle_A": {"O": 0.01}}, "ground_state": {"method": "r²SCAN", "program": "dft", "energy_above_hull_meV_per_atom": 2, "magnetic_order": "none"}, "notes_on_the_results": {"notes": ["Relaxing forms new Ga–O bonds of 1.91 Å in place of severed ones.", "It moves Ga atoms by up to 1.3 Å, so the values are of a face that has rearranged, and may no longer end as it was cut.", "Another cut of this face gives 1.71 J/m²."]}, "run_times": {"this_property": ["The learned potential PET-OMat, first guess at the structure, which DFT may not use (40 atoms): 9 s on 4 vCPUs (AMD EPYC).", "The learned potential PET-OMat, screening and relaxations of candidate slabs, 4 runs: from 95 s (at most 128 atoms, 1 face) to 7.7 min (at most 200 atoms, 3 faces) on 16 vCPUs (Intel Xeon), summing to 18 min.", "r²SCAN relaxation in a fixed cell, 10 runs (cell with vacuum): from 24 s (80 atoms, 6 k-points, 5 steps) to 46 s (120 atoms, 4 k-points, 5 steps) on 16 vCPUs (AMD EPYC), summing to 5.8 min.", "r²SCAN single point, 18 runs: from 8 s (40 atoms, 36 k-points) to 43 s (120 atoms, 9 k-points, cell with vacuum) on 16 vCPUs (AMD EPYC), summing to 6.7 min.", "r²SCAN single point with band energies, 7 runs: from 7 s (40 atoms, 18 k-points, bands at 1 k-point) to 99 s (120 atoms, 9 k-points, bands at 20 k-points, cell with vacuum) on 16 vCPUs (AMD EPYC), summing to 7.8 min.", "HSE06 single point with band energies (40 atoms, 18 k-points, bands at 1 k-point): 43 s on 16 vCPUs (AMD EPYC).", "HSE06 single point, 5 runs (80 atoms, 4 k-points, cell with vacuum): 61 to 92 min each on 16 vCPUs (AMD EPYC), summing to 6.4 h.", "Together these used 112 vCPU-hours.", "These runs were for 5 cuts of its faces together."]}}